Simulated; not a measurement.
{"formula": "Y4MgIr", "space_group": "F-43m", "property": "relaxed structure and formation energy", "method": {"name": "r²SCAN", "program": "dft", "known_error": "On alloys and other crystals with few anions or none in our tests, it missed measured formation enthalpies by 0.05 eV per atom and volumes by 1.5% on average. Its competing phases and elements may have used any of our builds. Put on one zero, their energies agreed within 0.13 meV per atom in nine of ten, but about one magnetic run in fifty ended in another state."}, "notes": ["A learned potential took the relaxation's first steps, and DFT finished it. No distortion of lower symmetry was looked for, except any that an order of spins or orbitals brings, so the crystal may be unstable against one.", "The values with spin–orbit coupling rest on a further run, with no atom moved. All the others leave it out.", "The hull is built from a list of measured and predicted phases of these elements, in the same method. Most of those were relaxed by a learned potential and then loosely by DFT, which in a few left the potential's cell as it was.", "In our tests the cohesive energies of 22 transition metals missed by 0.4 eV per atom on average, and a compound carries its elements' errors in proportion.", "The states at the Fermi level are averaged over about 0.1 eV.", "A label such as Y1 counts that element's sites, in the structure's order.", "The formation energy is relative to hcp Y (ferromagnetic in r²SCAN, unlike the real metal; the moments lower that metal by about 40 meV per Y atom), hcp Mg and fcc Ir.", "Our list of phases has no other structure of this formula, so none was compared.", "The relaxed crystal is itself among the listed phases, one from the Materials Project."], "structure": {"cell": {"a": 13.793}, "sites": [["Y", "16e", 0.0953, 0.0953, 0.0953], ["Y", "24f", 0.3124, 0, 0], ["Y", "24g", 0.5616, 0.25, 0.25], ["Mg", "16e", 0.3288, 0.3288, 0.3288], ["Ir", "16e", 0.8906, 0.8906, 0.8906]], "relaxed_in": "r²SCAN", "before_relaxation": {"source": "a calculated one from the Materials Project", "space_group": "F-43m", "cell": {"a": 13.784}, "sites": [["Y", "16e", 0.0974, 0.0974, 0.0974], ["Y", "24f", 0.3134, 0, 0], ["Y", "24g", 0.5628, 0.25, 0.25], ["Mg", "16e", 0.3293, 0.3293, 0.3293], ["Ir", "16e", 0.8915, 0.8915, 0.8915]]}}, "values": {"formation_energy_eV_per_atom": -0.445, "energy_above_hull_meV_per_atom": 1, "cohesive_energy_eV_per_atom": 4.66, "band_gap_eV": 0.0, "states_at_fermi_level_per_eV_per_atom": 1.02, "unenhanced_sommerfeld_coefficient_mJ_per_K2_per_mol_of_atoms": 2.39, "density_g_per_cm3": 5.79, "volume_Å3_per_atom": 27.33, "magnetic_order": "none", "formation_energy_with_spin_orbit_eV_per_atom": -0.439, "band_gap_with_spin_orbit_eV": 0.0, "states_at_fermi_level_with_spin_orbit_per_eV_per_atom": 0.96, "dimensions_of_bonding": 3, "is_polar": false, "nearest_neighbours_Å": {"Y–Ir": 2.82, "Mg–Mg": 3.07, "Y–Mg": 3.35}, "neighbours": {"Y1": "3 Ir at 2.84 Å, 3 Y at 3.52 Å and 3 Mg at 3.54 Å", "Y2": "2 Mg at 3.35 Å, 2 Ir at 3.52 Å and 10 Y (2 at 3.52, 4 at 3.65 and 4 at 3.66 Å)", "Y3": "2 Ir at 2.82 Å (153° apart), 2 Mg at 3.56 Å and 10 Y (4 at 3.65, 4 at 3.67 and 2 at 3.71 Å)", "Mg": "3 Mg at 3.07 Å and 9 Y (3 at 3.35, 3 at 3.54 and 3 at 3.56 Å) [icosahedron]", "Ir": "9 Y (3 at 2.82, 3 at 2.84 and 3 at 3.52 Å)"}, "lowest_mixture_of_other_formulas": [{"formula": "Y5Ir2", "space_group": "C2/c", "share_of_atoms": 0.467, "formation_energy_eV_per_atom": -0.685, "structure_is_from": "the Materials Project"}, {"formula": "Y9Mg4Ir", "space_group": "P6_3/mmc", "share_of_atoms": 0.467, "formation_energy_eV_per_atom": -0.255, "structure_is_by_analogy": true}, {"formula": "YMg", "space_group": "Pm-3m", "share_of_atoms": 0.067, "formation_energy_eV_per_atom": -0.112, "structure_is_from": "the Materials Project"}], "energy_above_that_mixture_meV_per_atom": 1}, "notes_on_the_results": {"notes": ["Weak moments appear on a coarse mesh of k-points, but not on the finest."]}, "run_times": {"relaxation_and_ground_state": ["The learned potential PET-MAD, first guess at the structure, which DFT may not use (24 atoms): 10 s on 4 vCPUs (AMD EPYC).", "r²SCAN single point, 3 runs (24 atoms): from 18 s (4×4×4 k-mesh, light settings) to 35 s (5×5×5 k-mesh) on 4 vCPUs, summing to 87 s.", "r²SCAN single point, 19 runs (spin-polarised): from 18 s (24 atoms, 4×4×4 k-mesh, light settings) to 4.6 min (48 atoms, 32 k-points, light settings) on 16 vCPUs, summing to 18 min.", "r²SCAN relaxation (24 atoms, 4×4×4 k-mesh, spin-polarised, 4 steps): 47 s on 16 vCPUs (AMD EPYC).", "r²SCAN single point with band energies (24 atoms, 4×4×4 k-mesh, bands at 32 k-points): 25 s on 16 vCPUs (AMD EPYC).", "r²SCAN single point with density of states (24 atoms, 3×3×3 k-mesh, 6×6×6 k-mesh for the density of states): 12 s on 16 vCPUs (AMD EPYC).", "r²SCAN+SOC single point with density of states (24 atoms, 3×3×3 k-mesh, 6×6×6 k-mesh for the density of states): 42 s on 16 vCPUs (Intel Xeon).", "Together these used 5.5 vCPU-hours."]}}